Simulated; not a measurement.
{"formula": "Cs3CaZn2F9", "space_group": "P-3m1", "property": "band gap", "method": {"name": "HSE06, without phonons or spin–orbit coupling, but for the values that name the coupling", "program": "dft"}, "values": {"band_gap_eV": 7.44, "gap_type": "direct", "valence_top_at": "Γ", "conduction_bottom_at": "Γ", "least_direct_gap_eV": 7.44, "band_gap_with_spin_orbit_eV": 7.43}, "structure": {"cell": {"a": 6.092, "c": 7.47}, "sites": [["Cs", "1a", 0, 0, 0], ["Cs", "2d", "1/3", "2/3", 0.3292], ["Ca", "1b", 0, 0, 0.5], ["Zn", "2d", "1/3", "2/3", 0.8404], ["F", "3e", 0.5, 0, 0], ["F", "6i", 0.1754, 0.8246, 0.6786]], "relaxed_in": "r²SCAN", "starting_structure": "a calculated one from the Alexandria database"}, "ground_state": {"method": "r²SCAN", "program": "dft", "energy_above_hull_meV_per_atom": 27, "band_gap_eV": 5.82, "magnetic_order": "none"}, "notes_on_the_results": {"notes": ["The valence bands are as high at K, to within 0.01 eV.", "The gap with spin–orbit coupling is HSE06's, less the 0.01 eV that the coupling takes from the gap in r²SCAN on this structure."], "on_the_method": {"known_error": "In our tests on 19 halides to which it gave over 6 eV, HSE06 was 2 eV narrower than the measured gap on average."}}, "run_times": {"this_property": ["HSE06 single point with band energies (15 atoms, 18 k-points, bands at 2 k-points): 21 s on 16 vCPUs (Intel Xeon).", "r²SCAN+SOC single point with band energies (15 atoms, 36 k-points, with a search for the band edges over many further k-points): 18 s on 16 vCPUs (Intel Xeon).", "Together these used 10 vCPU-minutes.", "Of these, the runs added for a study of the band edges with spin–orbit coupling (methods run: r²SCAN+SOC) used 4.8 vCPU-minutes.", "A calculation may also rest on runs that weren't added for it."]}}